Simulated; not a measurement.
{"formula": "SiO2", "space_group": "C2/c", "property": "point defect", "of": {"defect": "F on O's site", "site": ["O", "8f", 0.209, 0.4617, 0.977]}, "method": {"name": "HSE06 supercell at one k-point, with the atoms held where r²SCAN left them after a search in PBEsol, and corrected for its size", "program": "VASP 6.6.1, with our DFT code for the band gap and the permittivities, and pydefect 0.10.1 for the correction"}, "notes": ["Only the nearest neighbours are listed, so longer bonds may be left out.", "The remaining notes are on the crystal's structure and ground state.", "The measured crystal that matches it was made under high pressure, and may be only metastable at normal pressure.", "A real form can lie above another if it is made at high pressure or temperature. DFT can also misrank two forms, as r²SCAN puts rutile above anatase, and hcp Co above bcc.", "The gap in r²SCAN is typically 20 to 30% too narrow, by our tests."], "caution": "Some of these results are doubtful; see the notes after them.", "values": {"host_band_gap_eV": 7.71, "stable_charges": [1, 0, -1], "transition_levels": [{"charges": "+1/0", "above_valence_band_eV": 5.35, "below_conduction_band_eV": 2.36}, {"charges": "0/-1", "above_valence_band_eV": 5.44, "below_conduction_band_eV": 2.27}]}, "structure": {"cell": {"a": 7.148, "b": 12.396, "c": 7.134, "beta": 119.56}, "sites": [["Si", "8f", 0.1822, 0.1415, 0.0725], ["Si", "8f", 0.216, 0.4081, 0.4588], ["O", "4c", 0.25, 0.25, 0], ["O", "4e", 0, 0.3659, 0.25], ["O", "8f", 0.0759, 0.1261, 0.5606], ["O", "8f", 0.209, 0.4617, 0.977], ["O", "8f", 0.2343, 0.3536, 0.6721]], "relaxed_in": "r²SCAN", "starting_structure": "a measured one from the Crystallography Open Database"}, "ground_state": {"method": "r²SCAN", "program": "our DFT code", "energy_above_hull_meV_per_atom": 14, "magnetic_order": "none"}, "notes_on_the_results": {"notes": ["Charges from +1 to −1 were calculated, in a supercell of 96 atoms whose images lie 11.3 Å apart. There, at one mean-value k-point, away from Γ, VASP relaxed 13 defect structures with PBEsol, and then, with r²SCAN, the best at each charge that the defect held. A relaxation stops, often at its first step in the second functional, once it is predicted to gain under 4 meV more in the first or 8 meV in the second, and that gain is counted. One that runs out of steps may have up to 50 meV left. The size correction (after Kumagai and Oba) uses a static permittivity of 5.0 to 5.2 by axis. Of three sites it is on the one that is lowest at a charge of +1, by 0.04 and 0.28 eV in PBEsol. Its other charges were started only there, and on another site its levels may differ. Of the five sites that O has, only three were calculated.", "VASP then ran HSE06 on three of the defect's structures and on the perfect cell, with the atoms held. Those are the states that were stable in r²SCAN or might become so, and the hybrid hasn't tested any other charge. The valence-band top is the perfect cell's highest level, moved by r²SCAN's step from its k-point to the true top, and the gap of 7.7 eV is HSE06's by our DFT code.", "As the Fermi level rises through the gap, the defect's charge goes from +1 to 0, then −1. (+1/0) lies 5.35 eV above the valence-band top and 2.36 eV below the conduction-band bottom. (0/−1) lies 5.44 eV above the valence-band top and 2.27 eV below the conduction-band bottom.", "Counting from the valence-band top, the study from r²SCAN's energies, in the same gap, has (+1/0) at 5.29 eV; (0/−1) at 5.45 eV.", "At a charge of +1, it has 2 Si at 1.77 Å, where O had 2 Si at 1.62 Å. At a charge of 0, with one unpaired electron and 50% of the atoms' spin on one Si, it has 1 Si at 1.59 Å, where O had 2 Si at 1.62 Å (of which 1 Si is now 2.78 Å away), and one Si atom has moved 0.9 Å away from the defect's site. At a charge of −1, it has 1 Si at 1.71 Å, where O had 2 Si at 1.62 Å (of which 1 Si is now 2.55 Å away), and lies 1.2 Å off the site.", "The charge 0 is stable by only 0.05 eV, which is within this method's error, so it may not be stable at all. HSE06 often makes so wide a gap too narrow, by a few tenths of an eV or, in the widest, by over 2 eV, so levels may lie further from one edge or both than is given, and one just inside the true gap may be missed.", "The remaining notes are on the crystal's structure and ground state.", "The crystal lies 14 meV per atom above another structure of this formula, a measured one (COD 9005017) in space group P3_221."], "on_the_method": {"known_error": "Twenty donors' levels were 0.13 eV from measured ones on average, but the eight deeper than 0.1 eV were 0.3 off and the worst 1.2."}}, "run_times": {"this_property": ["Our DFT code, r²SCAN single point (24 atoms, 40 k-points): 9 s on 4 vCPUs (Intel Xeon Platinum 8488C).", "Our DFT code, HSE06 single point with band energies (24 atoms, 3×3×3 k-mesh, bands at 1 k-point): 50 s on 16 vCPUs (Intel Xeon).", "Our DFT code, r²SCAN single point with band energies (24 atoms, 4×4×4 k-mesh, bands at 4 k-points): 15 s on 4 vCPUs (Intel Xeon 6975P-C).", "Our DFT code, r²SCAN DFPT Γ-point phonons, permittivity and Born charges with their ground state (24 atoms, 40 k-points, further k-points of its own for the field's response): 2.4 min on 4 vCPUs (Intel Xeon 6975P-C).", "pydefect, finite-size charge corrections, 14 runs: 2 to 3 s each on 4 vCPUs, summing to 30 s.", "Its runs, timed or not, include those on the perfect crystal, and the semilocal search for the defect's structures."]}}